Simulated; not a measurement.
{"formula": "La2Au5Sn3", "space_group": "C2/c", "property": "orbital make-up of the electronic states", "method": {"name": "r²SCAN, with Löwdin's projections of the states", "program": "our DFT code", "known_error": "In our tests on 61 crystals, our DFT code and VASP agreed within 0.05 eV on a centre and 1 point on a share nine times in ten, but another choice of orbitals often changes a share by 10 to 60% of itself, and typically moves a centre by 0.1 eV, or by 0.3 for an early metal's d and 0.7 for a metal's p."}, "notes": ["Our DFT code projects the states on free atoms' orbitals, made orthogonal by Löwdin's method, and our own script averages over energy, so counts and shares are approximate.", "A shell's centre is the mean energy of the middle 80% of its filled states, over all its element's atoms, and its marks are the means around their 10% and 90% points. Its count includes its share of the bonds, so a formally empty shell has one too.", "Energies are from the Fermi level, and states are counted down to −12 eV, or −17 for La 5d, Sn 5s and Sn 5p. A shell may have gaps between its marks, so its centre is a mean and needn't be a level. Weight in a distant band can pull a mark far out, and the centre too.", "Densities of states are of both spins, and are converged to about 5%, except beside narrow peaks and in dips. Those at the Fermi level are averaged over about 0.1 eV, so beside a steep edge they take in its tail.", "The rest of the states lies in shells that aren't named, such as most elements' outer s, or in no orbital, as between the atoms. Most metals' empty p shells aren't projected on, so their neighbours' counts and shares take in part of that weight.", "The d shell of La is wide enough to take in part of the neighbours' states, so its weight in the filled states and at the Fermi level can be too high.", "The f shell of La is empty in the free atom, so its count is mixed in from other states, and its weight in the filled states and at the Fermi level depends much on the projection.", "These states are calculated without spin–orbit coupling, which would split Au 5d and Sn 5p."], "values": {"filled_shells": {"La 5d": {"electrons_per_atom": 2.1, "centre_eV": -2.35, "lower_mark_eV": -6.8, "upper_mark_eV": -0.2}, "La 4f": {"electrons_per_atom": 0.2, "centre_eV": -1.82, "lower_mark_eV": -5.4, "upper_mark_eV": -0.2}, "Au 5d": {"electrons_per_atom": 9.6, "centre_eV": -4.88, "lower_mark_eV": -6.0, "upper_mark_eV": -3.3}, "Sn 5s": {"electrons_per_atom": 1.5, "centre_eV": -7.75, "lower_mark_eV": -9.8, "upper_mark_eV": -2.2}, "Sn 5p": {"electrons_per_atom": 3.0, "centre_eV": -3.22, "lower_mark_eV": -6.3, "upper_mark_eV": -0.6}}, "states_at_the_fermi_level_per_eV_per_atom": 0.45, "mean_states_per_eV_per_atom_in_ranges_from_the_fermi_level": {"−1.5 to 0 eV": 0.5, "−0.3 to 0 eV": 0.49, "0 to 0.3 eV": 0.43, "0 to 1.5 eV": 0.43}, "shares_at_the_fermi_level_percent": {"La 5d": 38, "Sn 5p": 26, "Au 5d": 10, "La 4f": 5, "Sn 5s": 3, "the rest": 18}, "states_at_the_fermi_level_per_eV_per_atom_of_its_element": {"La 5d": 0.85, "La 4f": 0.11, "Au 5d": 0.093, "Sn 5s": 0.043, "Sn 5p": 0.4}}, "structure": {"cell": {"a": 12.912, "b": 12.943, "c": 6.612, "beta": 120.2}, "sites": [["La", "8f", 0.2368, 0.1286, 0.2458], ["Au", "4e", 0, 0.0133, 0.25], ["Au", "4e", 0, 0.2469, 0.25], ["Au", "4e", 0, 0.7267, 0.25], ["Au", "8f", 0.1441, 0.3832, 0.1732], ["Sn", "4e", 0, 0.5099, 0.25], ["Sn", "8f", 0.1231, 0.131, 0.649]], "relaxed_in": "r²SCAN", "starting_structure": "a calculated one from the Alexandria database"}, "ground_state": {"method": "r²SCAN", "program": "our DFT code", "energy_above_hull_meV_per_atom": 20, "magnetic_order": "none"}, "notes_on_the_results": {"notes": ["Within 1.5 eV of the Fermi level the density of states, per eV and atom and averaged over about 0.1 eV, is highest (2.06) at the upper end of that range. Within 1.5 eV of the Fermi level it is lowest (0.33) at +1.00 eV."]}, "run_times": {"this_property": ["Our DFT code, r²SCAN single point with density of states (20 atoms, 150 k-points, 768-point k-mesh for the density of states): 4.3 min on 16 vCPUs (Intel Xeon)."]}}